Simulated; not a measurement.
{"formula": "Zr2SnGeTe2", "space_group": "P-4m2", "property": "relaxed structure and formation energy", "method": {"name": "r²SCAN", "program": "dft", "known_error": "On compounds other than oxides and halides in our tests, it missed measured formation enthalpies by 0.06 eV per atom and volumes by 1.6% on average. Its competing phases and elements may have used one too. Put on one zero, their energies agreed within 0.13 meV per atom in nine of ten, but about one magnetic run in fifty ended in another state."}, "notes": ["A learned potential took the relaxation's first steps, and DFT finished it. No distortion of lower symmetry was looked for, except any that an order of spins or orbitals brings, so the crystal may be unstable against one.", "The values with spin–orbit coupling rest on a further run, with no atom moved. All the others leave it out.", "The hull is built from a list of measured and predicted phases of these elements, in the same method. Most of those were relaxed by a learned potential and then loosely by DFT, which in a few left the potential's cell as it was.", "In our tests the cohesive energies of 22 transition metals missed by 0.4 eV per atom on average, and a compound carries its elements' errors in proportion.", "The states at the Fermi level are averaged over about 0.1 eV.", "Our list of phases has no other structure of this formula, so none was compared."], "values": {"formation_energy_eV_per_atom": -0.826, "energy_above_hull_meV_per_atom": 11, "cohesive_energy_eV_per_atom": 4.67, "band_gap_eV": 0.0, "states_at_fermi_level_per_eV_per_atom": 0.16, "unenhanced_sommerfeld_coefficient_mJ_per_K2_per_mol_of_atoms": 0.37, "density_g_per_cm3": 7.52, "volume_Å3_per_atom": 23.16, "magnetic_order": "none", "formation_energy_with_spin_orbit_eV_per_atom": -0.822, "band_gap_with_spin_orbit_eV": 0.0, "states_at_fermi_level_with_spin_orbit_per_eV_per_atom": 0.16, "dimensions_of_bonding": 3, "is_polar": false, "nearest_neighbours_Å": {"Sn–Ge": 2.82, "Zr–Sn": 3.0, "Zr–Te": 3.02}, "neighbours": {"Zr": "2 Sn at 3.00 Å, 2 Ge at 3.00 Å and 5 Te (4 at 3.02 and 1 at 3.19 Å)", "Sn": "4 Ge at 2.82 Å and 4 Zr at 3.00 Å", "Ge": "4 Sn at 2.82 Å and 4 Zr at 3.00 Å", "Te": "5 Zr (4 at 3.02 and 1 at 3.19 Å) [TeZr₅ square pyramid]"}, "shortest_distances_of_other_pairs_Å": {"Zr–Zr": 3.99, "Sn–Sn": 3.99, "Ge–Ge": 3.99}, "lowest_mixture_of_other_formulas": [{"formula": "ZrGeTe", "space_group": "P4/nmm", "share_of_atoms": 0.5, "formation_energy_eV_per_atom": -0.893, "structure_is_from": "the Materials Project"}, {"formula": "ZrSnTe", "space_group": "P4/nmm", "share_of_atoms": 0.5, "formation_energy_eV_per_atom": -0.781, "structure_is_from": "the Materials Project"}], "energy_above_that_mixture_meV_per_atom": 11}, "structure": {"cell": {"a": 3.987, "c": 8.74}, "sites": [["Zr", "2g", 0, 0.5, 0.2561], ["Sn", "1a", 0, 0, 0], ["Ge", "1b", 0.5, 0.5, 0], ["Te", "2g", 0, 0.5, 0.621]], "relaxed_in": "r²SCAN", "before_relaxation": {"source": "a calculated one from the Open Quantum Materials Database", "space_group": "P-4m2", "cell": {"a": 3.997, "c": 8.739}, "sites": [["Zr", "2g", 0, 0.5, 0.2573], ["Sn", "1a", 0, 0, 0], ["Ge", "1b", 0.5, 0.5, 0], ["Te", "2g", 0, 0.5, 0.619]]}}, "notes_on_the_results": {"notes": ["Through its 5 Te, Zr shares edges with 8 Zr, and corners with 4 Zr (Zr–Te–Zr 138°). That count leaves out Sn and Ge.", "The formation energy is relative to ω-Zr (lower in r²SCAN than its usual form), grey Sn, diamond Ge and trigonal Te.", "No lower state came from starting with parallel spins.", "It has no gap, as the valence and conduction bands overlap, by at least 0.27 eV.", "With spin–orbit coupling it has no gap, as the valence and conduction bands overlap by at least 0.29 eV. Without it there is none, as they overlap by at least 0.27 eV. The two overlaps come from different k-points, so a change in them needn't all be the coupling's."]}, "run_times": {"relaxation_and_ground_state": ["The learned potential PET-MAD, first guess at the structure, which DFT may not use (6 atoms): 8 s on 4 vCPUs (AMD EPYC).", "r²SCAN single point, 5 runs (6 atoms): from 9 s (256 k-points, light settings) to 16 s (256 k-points, spin-polarised, light settings) on 4 vCPUs (AMD EPYC), summing to 67 s.", "r²SCAN relaxation, 2 runs (6 atoms): 14 s (128 k-points, 5 steps) and 22 s (294 k-points, 6 steps) on 4 vCPUs (AMD EPYC).", "r²SCAN single point with band energies, 3 runs (6 atoms, 294 k-points): from 11 s (bands at 24 k-points) to 19 s (bands at 160 k-points) on 4 vCPUs (AMD EPYC), summing to 42 s.", "r²SCAN single point with band energies (6 atoms, 294 k-points, bands at 458 k-points): 14 s on 16 vCPUs (AMD EPYC).", "r²SCAN single point with density of states (6 atoms, 128 k-points, 1,024-point k-mesh for the density of states): 18 s on 4 vCPUs (AMD EPYC).", "r²SCAN+SOC single point with density of states (6 atoms, 128 k-points, 1,024-point k-mesh for the density of states): 31 s on 16 vCPUs (AMD EPYC).", "r²SCAN+SOC single point with band energies (6 atoms, 128 k-points, bands at 13 k-points): 30 s on 4 vCPUs (AMD EPYC).", "Together these used 25 vCPU-minutes."]}}